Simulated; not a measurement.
{"formula": "BaLaAlO4", "space_group": "P2_12_12_1", "property": "surface energy and band edges", "of": {"face": "(0 0 1)", "termination": "La, with O at 0.13 Å beneath it as cut"}, "method": {"name": "r²SCAN on a slab, with HSE06 for the band edges that are marked so", "program": "dft", "known_error": "In our tests on ten faces, ionisation energies were on average 0.4 eV off in HSE06 and 0.8 in r²SCAN, and up to 1.1 and 1.7 too low (MgO), and seven faces' affinities 0.3 and 0.4 eV off on average, and up to 0.9 and 1.2; the surface energy is untested."}, "notes": ["The band edges are the crystal's own, and leave out the face's states in the gap.", "The cut breaks 14.1 La–O (2.39 to 2.56 Å) and 9.4 Ba–O (2.86 to 2.96 Å) bonds per nm², for the two new faces together.", "The slab is bare and stoichiometric. A learned potential (PET-OMat) chose its cut and starting positions, from which r²SCAN relaxed it, with its middle held. A reconstruction may have been missed.", "The remaining notes are on the crystal's structure and ground state.", "The gap in r²SCAN is typically 20 to 30% too narrow, by our tests."], "caution": "Some of these results are doubtful; see the notes after them.", "values": {"surface_energy_J_per_m2": 1.09, "ionisation_energy_eV": 4.47, "electron_affinity_eV": -0.56, "ionisation_energy_hse06_eV": 5.12, "electron_affinity_hse06_eV": -0.95, "gap_at_face_eV": 3.57, "filled_surface_states_above_valence_top_eV": 0.15, "empty_surface_states_below_conduction_bottom_eV": 1.32, "tensile_surface_stress_averaged_over_directions_N_per_m": -0.3, "outer_atoms_move_out_from_slab_middle_A": {"La": -0.28}}, "structure": {"cell": {"a": 5.831, "b": 7.279, "c": 9.86}, "sites": [["Ba", "4a", 0.0126, 0.0859, 0.419], ["La", "4a", 0.0157, 0.2472, 0.8028], ["Al", "4a", 0.0174, 0.5271, 0.4161], ["O", "4a", 0.0053, 0.4154, 0.5753], ["O", "4a", 0.1177, 0.7496, 0.4492], ["O", "4a", 0.2414, 0.4359, 0.3159], ["O", "4a", 0.2409, 0.9874, 0.1726]], "relaxed_in": "r²SCAN", "starting_structure": "a calculated one from the Materials Project", "slab": {"atoms": 84, "thickness_A": 29.6, "surface_cell": {"a": 5.83, "b": 7.28, "gamma": 90.0}}}, "ground_state": {"method": "r²SCAN", "program": "dft", "energy_above_hull_meV_per_atom": 0, "magnetic_order": "none"}, "notes_on_the_results": {"notes": ["The lowest of the face's empty states lies only 0.75 eV under the vacuum level, and so may reach well outside the face."]}, "run_times": {"this_property": ["The learned potential PET-OMat, first guess at the structure, which DFT may not use (28 atoms): 8 s on 4 vCPUs (Intel Xeon).", "The learned potential PET-OMat, screening and relaxations of candidate slabs, 4 runs (at most 128 atoms): from 2.0 min (1 face) to 11 min (13 faces) on 16 vCPUs, summing to 18 min.", "r²SCAN relaxation in a fixed cell, 9 runs (cell with vacuum): from 36 s (56 atoms, 9 k-points, 6 steps) to 2.3 min (84 atoms, 6 k-points, 13 steps) on 16 vCPUs (AMD EPYC), summing to 10 min.", "r²SCAN single point, 11 runs (cell with vacuum): from 17 s (56 atoms, 6 k-points) to 74 s (84 atoms, 12 k-points) on 16 vCPUs (AMD EPYC), summing to 7.0 min.", "r²SCAN single point, 4 runs: from 29 s (28 atoms, 36 k-points) to 39 s (28 atoms, 48 k-points) on 4 vCPUs (AMD EPYC), summing to 2.3 min.", "r²SCAN single point with band energies, 4 runs (84 atoms, cell with vacuum): from 2.1 min to 2.2 min (both of those: 12 k-points, bands at 18 k-points) on 16 vCPUs, summing to 8.6 min.", "r²SCAN single point with band energies, 2 runs (28 atoms, bands at 1 k-point): 20 s (18 k-points) and 29 s (24 k-points) on 4 vCPUs (AMD EPYC).", "HSE06 single point with band energies (28 atoms, 18 k-points, bands at 2 k-points): 38 s on 16 vCPUs (AMD EPYC).", "HSE06 single point, 3 runs (56 atoms, cell with vacuum): from 22 min to 47 min (both of those: 6 k-points) on 16 vCPUs, summing to 1.7 h.", "Together these used 40 vCPU-hours.", "These runs were for 5 cuts of its faces together."]}}